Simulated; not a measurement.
{"formula": "MnMoS4", "space_group": "P-6m2", "property": "magnetocrystalline anisotropy and orbital moments", "method": {"name": "r²SCAN with spin–orbit coupling, in the projected form, by second variation, without the spins' canting", "program": "dft", "known_error": "Our tests hardly cover such a crystal, and so don't give its error. r²SCAN has no unique form for spins that can tilt. On 60 random magnets with small cells, in the DFT code but with older PAW data and coarser k-meshes, the spin–orbit part in its multicollinear form, which we trust less, differed from the projected form's by a median of 21%, and had the other sign for 6."}, "notes": ["These values belong to the calculated collinear order, which may well not be the real one, and another order would have others.", "The anisotropy is for 0 K, and includes the dipolar energy. We haven't tested the orbital moments against measurements.", "An element's sites are numbered as they come in the structure.", "The remaining notes are on the crystal's structure and ground state.", "Without a U, the gap in r²SCAN+rVV10 of a compound with moments on an open d shell can be several times too narrow.", "r²SCAN+rVV10 can choose the wrong magnetic order, or give one to a crystal that really has none."], "caution": "The crystal's structure or ground state is in some doubt; see the notes after the results.", "values": {"anisotropy_constant_MJ_per_m3": -0.37, "anisotropy_energy_meV_per_magnetic_atom": -0.24, "easy_plane_at_right_angles_to": "c", "direction_is_clear_of_the_known_error": null, "orbital_moments_μB": {"spins along c": {"Mn": 0.014}, "spins along [1 −1 0]": {"Mn": 0.0}}}, "structure": {"cell": {"a": 3.198, "c": 12.05}, "sites": [["Mn", "1a", 0, 0, 0], ["Mo", "1d", "1/3", "2/3", 0.5], ["S", "2h", "1/3", "2/3", 0.1168], ["S", "2i", "2/3", "1/3", 0.3716]], "relaxed_in": "r²SCAN+rVV10", "starting_structure": "a calculated one from the Open Quantum Materials Database"}, "ground_state": {"method": "r²SCAN+rVV10", "program": "dft", "energy_above_hull_meV_per_atom": 85, "magnetic_order": "antiferromagnetic"}, "notes_on_the_results": {"notes": ["In the calculated order, spins are opposed in 2/3 of the Mn–Mn pairs at 3.20 Å. The real crystal's pattern can be another.", "These values may be far off, even in sign, since it is an insulator whose Mn has 3 of one spin's d orbitals, and none of the other's, over 80% full, but doesn't lie in an octahedron of anions.", "Spin–orbit coupling is added to the collinear state by second variation. In r²SCAN the spin moments within atomic spheres are Mn ±2.73, S1 ±0.04 μB. Without spin–orbit coupling, and on a rough k-mesh, the gap is about 0.6 eV.", "The spins come out lying in the plane at right angles to c. Along c they cost 0.243 meV per magnetic atom more, so K = −0.365 MJ/m³. In our tests on insulators semilocal functionals have missed by as much as this K, so which direction is easiest is in some doubt. The order has less symmetry than the crystal, and this is for the domain whose spins are reversed by the shortest step along a and kept by that along [110].", "In meV per magnetic atom, the energy along [1 −1 0] less that along c is made of −0.246 from spin–orbit coupling in second variation and +0.002 from the dipolar fields between the atoms (without a sample's shape). Half the change in each element's spin–orbit energy is Mn −0.354, Mo +0.001, S +0.107. That splits what two elements cause together equally between them, and would add up to the first part if second order were exact.", "Orbital moments are means over a site's atoms, projected on orthogonalised (Löwdin) atomic orbitals, in second variation, and positive where parallel to the atom's spin.", "The dipolar part is summed over the spin density of the run without spin–orbit coupling. It leaves out each atom's field on itself, taking an atom to be all the points that lie nearest to it. With touching spheres as the atoms, it would be −0.001 meV per magnetic atom, in place of +0.002.", "In its projected form, r²SCAN sees the spin density only along the direction that is being tested, so a tilt of the spins away from that direction has no exchange field. Symmetry lets the spins cant when they lie along some of these directions. The projected form leaves out the energy of that canting, which can exceed the whole anisotropy, and reverse its sign. Second variation in the multicollinear form, which includes canting but can also give an ion a false anisotropy, above all one of spin ½, would make the whole energy along [1 −1 0] less that along c −0.331 meV per magnetic atom, in place of −0.243.", "The finest k-mesh has 320 points, with a smearing of 0.05 eV. The directions are compared by their free energies at that smearing. The PAW data and the cutoff, of 528 eV, are the defaults of the DFT code.", "The remaining notes are on the crystal's structure and ground state.", "The crystal's relaxation moved far from the starting structure.", "The crystal's relaxation began in space group Amm2 with 6 atoms in the primitive cell, and ended within 0.03 Å of the higher symmetry of space group P-6m2.", "A non-collinear magnetic order, of which none was calculated, is likely to be lower.", "In its magnetic order, a distortion strains the crystal by up to 0.3% and shifts atoms by up to 0.04 Å, which is averaged out in the structure that is given."]}, "run_times": {"this_property": ["r²SCAN single point (24 atoms, 40 k-points, spin-polarised): 32 s on 8 vCPUs (Intel Xeon).", "NumPy and SciPy, dipolar sum over the spin density: 11 s on 8 vCPUs (Intel Xeon).", "r²SCAN single point with force-theorem magnetic anisotropy, continued from the converged state, 3 runs (24 atoms, 40 k-points, spin-polarised): from 77 s to 5.8 min (320-point k-mesh for the non-self-consistent bands) on 8 vCPUs (Intel Xeon), summing to 12 min.", "Together these used 1.7 vCPU-hours."]}}